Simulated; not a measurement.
{"material": "amorphous Ge₄₈Te₃₇S₁₅", "family": "selector and phase-change alloys", "design": {"base": "Ge", "second": "S", "second_percent": 15, "third": "Te", "third_percent": 37, "fourth": null, "fourth_percent": 0}, "nominal_atomic_percent": {"Ge": 48.0, "S": 15.0, "Te": 37.0}, "method": "One cell of this glass, which learned potentials quenched from the melt and DFT then relaxed. One cell's values scatter about the glass's. The melts were cooled under a load, which was chosen to bring six trial glasses near their measured densities. So fast a quench leaves more disorder than a real glass has, and the composition may really crystallise or unmix. The cells were relaxed in r²SCAN+rVV10 at one k-point, without spin, first by VASP and then more tightly by our DFT code, which moved this cell's atoms by up to 0.19 Å. The density, the neighbours, the spectrum and HSE06's levels are our DFT code's, of the cells as it left them. The moduli, the formation energy and any dielectric constant are VASP's, of the cells as VASP had left them. A cell counts as relaxed if no force is over 0.15 eV/Å. A learned potential proposes how the ions follow a strain or a field, and directions in which it slides are pinned. That can leave one cell's modulus a fifth too high. The moduli are Voigt's averages, an upper bound. Neighbours are counted within 0.4 Å of the sum of their covalent radii but not across four-membered rings, and their means are over the atoms. The mean bond length averages each kind of bond's median. The formation energy is from the elements' crystals and molecules, whose runs had their own cutoff and k-meshes, with no correction. The electrons' responses are plain r²SCAN's. The spectrum is our DFT code's, of independent electrons on a 2×2×2 mesh, with the empty bands raised by HSE06's shift. Tauc's line is fitted where α is 100,000 to 400,000 per cm. The index is at 1550 nm, from that spectrum alone. The index leaves out the defects' absorption, below the Tauc gap or under 0.25 eV in r²SCAN. A nearly gapless cell's index can be a fifth from the others'. In plain r²SCAN this cell's gap is 0.30 eV at Γ, but 0.05 eV on the spectrum's mesh, so a gap at Γ overstates its band gap.", "check_against_measurements": {"summary": "Against measurements on chalcogenide films and glasses, this method's mean error, and its root-mean-square error in a change, were: density 3% low and 4% (32 cases, and 1 with no value); Young's modulus 14% low and 20% (32 cases); index 7% high and 11% (18 cases); dielectric constant κ 4% high and 24% (8 cases, and 2 with no value); Tauc gap 22% low and 29% (27 cases). Over amorphous materials of all sorts, they were 1% high and 2% for 50 bond lengths, and 1% high and 13% for 53 coordination numbers. Between like materials the Tauc gap did no better than predicting no change. There were too few cases to judge dielectric constant κ. No formation energy or thermal conductivity was compared. The check didn't have our DFT code's relaxation, spectra and levels, so the errors with those are untested.", "properties": {"density": {"bar": "met", "least_change_taken_as_resolved": "10%"}, "Young's modulus": {"bar": "missed, with an error in a change of 20%, against a bar of 13% and 44% for predicting no change", "least_change_taken_as_resolved": "22%"}, "refractive index": {"bar": "missed, with an error in a change of 11%, against a bar of 3.5% and 22% for predicting no change", "least_change_taken_as_resolved": "13%"}, "mean bond length": {"bar": "missed, with an error in a change of 2.7% among films, against a bar of 2% and 22% for predicting no change", "least_change_taken_as_resolved": "4%"}, "mean coordination number": {"bar": "missed, with an error in a change of 13% (15% among films), against a bar of 10% and 69% for predicting no change", "least_change_taken_as_resolved": "17%"}}, "failed": {"Tauc gap, between like materials": "an error in a change of 29%, against a bar of 9% and 24% for predicting no change"}}, "atoms_in_the_cell": {"Ge": 48, "S": 15, "Te": 37}, "density_g_per_cm3": 5.111, "youngs_modulus_gpa": null, "mean_coordination": 2.96, "mean_bond_length_angstrom": 2.586, "formation_energy_ev_per_atom": -0.007, "refractive_index": 4.308, "tauc_gap_ev": 0.326, "bulk_modulus_gpa": null, "shear_modulus_gpa": null, "hse06_gap_between_levels_at_gamma_ev": 0.463, "failures": ["It gave no response to a field. As VASP had left it, its gap in r²SCAN is under 0.25 eV, which is too narrow for a finite field."], "structure_from_the_learned_potential": {"cubic_cell_side_angstrom": 14.074, "positions_angstrom": {"Ge": [[13.178, 2.443, 5.644], [5.142, 11.191, 0.332], [4.967, 13.963, 9.702], [6.788, 11.903, 5.998], [3.754, 4.658, 11.639], [6.242, 3.416, 2.354], [0.495, 3.791, 4.096], [13.464, 2.501, 8.141], [9.77, 9.949, 6.753], [11.34, 8.403, 8.0], [0.454, 7.657, 2.662], [0.178, 9.575, 5.633], [4.448, 8.749, 6.212], [13.631, 4.394, 1.8], [6.942, 4.955, 6.095], [6.284, 1.619, 12.562], [3.271, 3.17, 0.963], [8.074, 8.496, 5.772], [7.511, 0.391, 4.022], [9.854, 6.44, 12.444], [9.789, 12.868, 13.479], [0.829, 0.329, 2.729], [13.92, 4.62, 11.531], [0.908, 6.33, 8.76], [8.532, 9.535, 10.662], [5.153, 1.923, 5.942], [6.079, 8.747, 11.021], [9.617, 0.49, 8.033], [1.477, 9.515, 10.303], [13.299, 9.496, 9.042], [10.509, 0.3, 2.712], [1.102, 6.103, 13.24], [7.353, 5.48, 12.751], [6.656, 3.279, 9.199], [0.072, 7.222, 6.621], [7.688, 6.717, 2.518], [2.884, 12.007, 7.642], [2.15, 9.654, 13.047], [9.237, 0.796, 10.548], [10.112, 10.591, 12.278], [2.175, 12.332, 2.024], [10.074, 2.903, 7.607], [7.87, 8.592, 0.834], [9.803, 13.903, 5.12], [13.427, 0.606, 0.639], [2.739, 13.839, 12.514], [4.219, 6.615, 0.523], [11.967, 13.312, 9.465]], "S": [[13.588, 6.695, 10.447], [1.793, 11.678, 9.564], [7.159, 2.656, 4.493], [4.772, 1.947, 10.767], [8.527, 4.477, 7.982], [12.663, 6.237, 2.674], [5.076, 3.984, 7.149], [6.49, 7.765, 13.262], [13.296, 9.438, 3.659], [2.123, 5.311, 1.196], [11.94, 6.773, 6.558], [5.105, 4.405, 13.604], [3.067, 6.973, 12.394], [11.726, 3.604, 9.014], [13.899, 0.5, 9.025]], "Te": [[11.475, 0.438, 11.889], [1.403, 2.045, 13.332], [0.921, 12.1, 13.673], [13.392, 14.049, 4.861], [12.967, 11.262, 7.147], [8.102, 0.592, 1.473], [8.396, 3.065, 11.517], [4.261, 13.684, 0.789], [5.836, 5.692, 10.308], [3.607, 9.464, 1.534], [8.838, 11.308, 8.753], [6.919, 0.544, 7.703], [2.527, 2.171, 3.714], [10.781, 3.255, 5.129], [13.968, 8.333, 13.964], [10.154, 11.297, 4.524], [8.538, 4.592, 1.299], [11.624, 2.404, 1.584], [11.655, 12.368, 1.48], [1.624, 3.812, 8.625], [5.173, 10.78, 7.985], [5.2, 13.26, 4.288], [12.492, 10.908, 11.111], [10.424, 8.566, 14.072], [3.087, 0.514, 7.686], [6.308, 9.682, 4.307], [9.688, 7.286, 9.889], [9.52, 6.956, 4.288], [7.629, 11.189, 1.134], [7.434, 13.266, 11.545], [3.012, 7.866, 8.895], [4.762, 10.981, 11.863], [11.67, 4.718, 13.012], [5.351, 5.93, 3.361], [2.37, 10.985, 5.255], [6.59, 7.336, 7.524], [1.721, 5.914, 5.08]]}}, "structure_relaxed_by_dft": {"cubic_cell_side_angstrom": 14.133, "positions_angstrom": {"Ge": [[13.237, 2.514, 5.797], [5.145, 11.062, 0.439], [4.75, 14.064, 9.747], [6.83, 11.952, 5.965], [3.636, 4.788, 11.488], [6.103, 3.418, 2.394], [0.631, 3.848, 4.305], [13.442, 2.507, 8.294], [9.924, 10.061, 6.662], [11.401, 8.453, 7.932], [0.57, 7.781, 2.698], [0.163, 9.669, 5.673], [4.556, 8.767, 6.259], [13.895, 4.423, 1.999], [7.092, 5.028, 6.055], [5.757, 1.825, 12.525], [3.303, 3.093, 0.858], [8.24, 8.6, 5.643], [7.534, 0.381, 3.969], [9.911, 6.494, 12.305], [9.682, 12.809, 13.394], [1.127, 0.292, 3.114], [13.937, 4.591, 11.555], [0.88, 6.35, 8.767], [8.568, 9.659, 10.555], [5.147, 1.947, 5.937], [6.144, 8.84, 11.039], [9.567, 0.505, 8.094], [1.441, 9.439, 10.395], [13.36, 9.522, 9.042], [10.562, 0.378, 2.651], [1.145, 6.019, 13.383], [7.457, 5.603, 12.681], [6.496, 3.372, 9.1], [0.092, 7.309, 6.64], [7.784, 6.642, 2.391], [2.905, 11.884, 7.766], [2.158, 9.577, 13.188], [9.149, 0.741, 10.615], [10.179, 10.612, 12.203], [2.17, 12.236, 2.152], [10.081, 2.901, 7.671], [7.936, 8.654, 0.795], [9.856, 13.979, 5.09], [13.74, 0.981, 1.29], [2.696, 13.745, 12.652], [4.321, 6.708, 0.526], [12.04, 13.453, 9.58]], "S": [[13.599, 6.652, 10.464], [1.858, 11.604, 9.722], [7.122, 2.604, 4.467], [4.444, 2.08, 10.593], [8.467, 4.409, 8.079], [12.891, 6.283, 2.76], [5.166, 4.116, 7.05], [6.574, 7.859, 13.224], [13.423, 9.556, 3.654], [2.281, 5.286, 1.25], [12.022, 6.798, 6.52], [4.897, 4.003, 13.391], [3.075, 6.956, 12.498], [11.664, 3.556, 9.17], [13.98, 0.642, 9.39]], "Te": [[11.361, 0.443, 12.006], [1.128, 1.83, 13.374], [0.93, 11.989, 13.782], [13.436, 0.031, 4.996], [13.127, 11.415, 7.245], [8.127, 0.631, 1.387], [8.102, 2.951, 11.469], [4.238, 13.58, 0.886], [5.852, 5.812, 10.284], [3.536, 9.214, 1.625], [8.925, 11.43, 8.648], [6.913, 0.761, 7.898], [2.681, 2.229, 4.022], [10.835, 3.361, 5.231], [14.058, 8.302, 14.082], [10.27, 11.42, 4.427], [8.423, 4.36, 1.26], [11.736, 2.604, 1.723], [12.144, 12.927, 1.235], [1.572, 3.834, 8.603], [5.288, 10.775, 8.049], [5.152, 13.385, 4.385], [12.582, 10.986, 11.132], [10.463, 8.575, 14.014], [3.054, 0.329, 7.659], [6.374, 9.824, 4.303], [9.656, 7.362, 9.748], [9.648, 7.043, 4.126], [7.701, 11.318, 1.126], [7.558, 13.086, 11.618], [3.041, 7.842, 8.935], [4.83, 10.977, 11.986], [11.613, 4.707, 12.966], [5.44, 5.981, 3.378], [2.427, 10.944, 5.33], [6.788, 7.416, 7.422], [1.853, 6.023, 5.172]]}}, "structure_as_vasp_had_left_it": {"cubic_cell_side_angstrom": 14.142, "positions_angstrom": {"Ge": [[13.257, 2.524, 5.798], [5.142, 11.079, 0.414], [4.835, 14.044, 9.792], [6.841, 11.949, 5.951], [3.654, 4.723, 11.545], [6.134, 3.393, 2.368], [0.639, 3.866, 4.304], [13.449, 2.536, 8.297], [9.91, 10.056, 6.674], [11.394, 8.443, 7.939], [0.584, 7.784, 2.695], [0.162, 9.695, 5.676], [4.514, 8.795, 6.267], [13.906, 4.431, 1.993], [7.006, 5.032, 6.006], [5.907, 1.835, 12.623], [3.318, 3.091, 0.856], [8.209, 8.596, 5.666], [7.57, 0.401, 3.991], [9.918, 6.493, 12.34], [9.692, 12.813, 13.418], [1.141, 0.295, 3.109], [13.94, 4.59, 11.545], [0.882, 6.378, 8.779], [8.565, 9.628, 10.561], [5.107, 1.916, 5.921], [6.145, 8.796, 11.046], [9.579, 0.502, 8.109], [1.43, 9.482, 10.401], [13.352, 9.518, 9.052], [10.586, 0.359, 2.653], [1.143, 6.012, 13.371], [7.461, 5.579, 12.706], [6.514, 3.379, 9.064], [0.096, 7.332, 6.645], [7.758, 6.665, 2.404], [2.912, 11.944, 7.779], [2.156, 9.57, 13.19], [9.177, 0.751, 10.628], [10.163, 10.608, 12.214], [2.206, 12.256, 2.132], [10.078, 2.902, 7.667], [7.932, 8.666, 0.803], [9.905, 13.989, 5.105], [13.757, 0.983, 1.282], [2.66, 13.743, 12.614], [4.31, 6.703, 0.516], [12.054, 13.457, 9.574]], "S": [[13.593, 6.666, 10.469], [1.827, 11.652, 9.717], [7.138, 2.629, 4.46], [4.485, 1.993, 10.76], [8.444, 4.415, 8.016], [12.906, 6.291, 2.776], [5.111, 4.096, 7.03], [6.572, 7.838, 13.252], [13.46, 9.58, 3.64], [2.271, 5.279, 1.238], [12.036, 6.803, 6.514], [4.969, 4.053, 13.465], [3.072, 6.942, 12.483], [11.659, 3.581, 9.166], [13.983, 0.661, 9.381]], "Te": [[11.387, 0.43, 12.013], [1.12, 1.839, 13.362], [0.918, 11.981, 13.796], [13.481, 0.03, 5.02], [13.084, 11.413, 7.25], [8.151, 0.628, 1.398], [8.171, 3.006, 11.413], [4.251, 13.616, 0.824], [5.816, 5.793, 10.283], [3.538, 9.239, 1.622], [8.924, 11.426, 8.672], [6.926, 0.745, 7.889], [2.698, 2.247, 4.01], [10.844, 3.347, 5.225], [14.059, 8.289, 14.087], [10.252, 11.411, 4.433], [8.444, 4.41, 1.241], [11.744, 2.597, 1.728], [12.174, 12.92, 1.234], [1.578, 3.856, 8.633], [5.279, 10.794, 8.059], [5.182, 13.386, 4.344], [12.571, 10.976, 11.151], [10.467, 8.585, 14.048], [3.087, 0.39, 7.724], [6.357, 9.815, 4.297], [9.657, 7.33, 9.762], [9.615, 7.014, 4.16], [7.695, 11.329, 1.129], [7.557, 13.129, 11.64], [3.042, 7.88, 8.951], [4.836, 10.957, 11.964], [11.634, 4.709, 12.99], [5.403, 5.959, 3.345], [2.409, 11.012, 5.34], [6.735, 7.412, 7.434], [1.866, 6.042, 5.182]]}}, "notes_on_the_results": {"why_null": "Values of youngs_modulus_gpa, bulk_modulus_gpa and shear_modulus_gpa that aren't known to be sound are left out."}, "run_times": ["melt and quench on a learned NEP in LAMMPS, and an anneal on PET-MAD-S 1.6, 6 runs (100 atoms): 836 to 898 s each on 4 vCPUs (Intel Xeon).", "r²SCAN+rVV10 relaxation in our DFT code, 6 runs (100 atoms): 52 to 163 s each on 8 vCPUs (AMD EPYC, Intel Xeon).", "r²SCAN optical spectrum and HSE06 levels in our DFT code, 6 runs (100 atoms): 94 to 270 s each on 16 vCPUs (AMD EPYC, Intel Xeon)."]}